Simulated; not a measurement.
{"formula": "Ca3AlN3", "space_group": "P2_1/c", "property": "point defect", "of": {"defect": "Al on N's site", "site": ["N", "4e", 0.3397, 0.0685, 0.6762]}, "method": {"name": "HSE06 supercell at one k-point, with the atoms held where r²SCAN left them after a search in PBEsol, and corrected for its size", "program": "VASP 6.6.1, with our DFT code for the band gap and the permittivities, and pydefect 0.10.1 for the correction"}, "notes": ["The remaining notes are on the crystal's structure and ground state.", "The gap in r²SCAN is typically 20 to 30% too narrow, by our tests."], "caution": "Some of these results are doubtful; see the notes after them.", "values": {"host_band_gap_eV": 3.64, "stable_charges": null, "transition_levels": [{"charges": "+4/+3", "above_valence_band_eV": 1.58, "below_conduction_band_eV": 2.06}, {"charges": "+3/+1", "above_valence_band_eV": 2.18, "below_conduction_band_eV": 1.46}, {"charges": "+1/-1", "above_valence_band_eV": null, "below_conduction_band_eV": null}, {"charges": "-1/-2", "above_valence_band_eV": 2.89, "below_conduction_band_eV": 0.75}]}, "structure": {"cell": {"a": 6.854, "b": 6.099, "c": 9.761, "beta": 93.83}, "sites": [["Ca", "4e", 0.076, 0.1419, 0.1495], ["Ca", "4e", 0.3529, 0.7175, 0.8047], ["Ca", "4e", 0.3729, 0.2069, 0.9238], ["Al", "4e", 0.1601, 0.5904, 0.0601], ["N", "4e", 0.1033, 0.0389, 0.3823], ["N", "4e", 0.2585, 0.6242, 0.5288], ["N", "4e", 0.3397, 0.0685, 0.6762]], "relaxed_in": "r²SCAN", "starting_structure": "a calculated one from the Materials Project"}, "ground_state": {"method": "r²SCAN", "program": "our DFT code", "energy_above_hull_meV_per_atom": 0, "magnetic_order": "none"}, "notes_on_the_results": {"notes": ["Charges from +4 to −2 were calculated, in a supercell of 112 atoms whose images lie 12.2 Å apart. There, at one mean-value k-point, away from Γ, VASP relaxed 25 defect structures with PBEsol, and then, with r²SCAN, the best at each charge that the defect held. A relaxation stops, often at its first step in the second functional, once it is predicted to gain under 4 meV more in the first or 8 meV in the second, and that gain is counted. One that runs out of steps may have up to 50 meV left. The size correction (after Kumagai and Oba) uses a static permittivity of 15 to 22 by axis. Of three sites it is on the one that is lowest at a charge of −2, by 0.06 and 0.79 eV in PBEsol. Its other charges were started only there, and on another site its levels may differ.", "VASP then ran HSE06 on seven of the defect's structures and on the perfect cell, with the atoms held. Those are the states that were stable in r²SCAN or might become so, and the hybrid hasn't tested any other charge. The valence-band top is the perfect cell's highest level, moved by r²SCAN's step from its k-point to the true top, and the gap of 3.6 eV is HSE06's by our DFT code.", "The study in r²SCAN has these doubts. The closed shell at a charge of 0 came out unstable beside a stable open one, from whose structure it wasn't started. So a lower form or spin of it may have been missed, and its energy and levels aren't settled. A separate search, for the crystal's doping limits, found this defect lower, with a formation energy at the valence-band top of −2.60 eV at a charge of +6, −2.32 eV at +5 and −1.49 eV at +4, though perhaps on another site. So a stable charge or a level may be missing or wrong here. The hybrid ran only on its structures, so a level beside a charge of 0 isn't settled here either.", "As the Fermi level rises through the gap, the defect's charge seems to go from +4 to +3, then +1, then −1, then −2. (+4/+3) lies 1.58 eV above the valence-band top and 2.06 eV below the conduction-band bottom. (+3/+1) lies 2.18 eV above the valence-band top and 1.46 eV below the conduction-band bottom. It takes more than one electron at once, but there the charge +2 lies 0.10 eV higher, so near that a negative U isn't shown. (+1/−1) isn't settled, and came out 2.40 eV above the valence-band top and 1.24 eV below the conduction-band bottom. It takes more than one electron at once, but there the charge 0 lies 0.08 eV higher, so near that a negative U isn't shown. (−1/−2) lies 2.89 eV above the valence-band top and 0.75 eV below the conduction-band bottom.", "Counting from the valence-band top, the study from r²SCAN's energies, in the same gap, has (+4/+3) at 1.56 eV; (+3/+1) at 2.22 eV; (+1/−1) at 2.42 eV; (−1/−2) at 2.94 eV. Not all of that study's levels are settled.", "At a charge of −2, it has 1 Al at 2.34 Å and 6 Ca at 2.59 to 3.06 Å, where N had 1 Al at 1.88 Å and 6 Ca at 2.29 to 3.16 Å, and lies 0.3 Å off the site. At a charge of −1, with one unpaired electron and 31% of the atoms' spin on one Al, it has 1 Al at 2.38 Å and 6 Ca at 2.63 to 3.12 Å, where N had 1 Al at 1.88 Å and 6 Ca at 2.29 to 3.16 Å, and lies 0.3 Å off the site. At a charge of +1, with one unpaired electron and 31% of the atoms' spin on one Al, it has 1 N at 2.03 Å and 1 Ca at 2.65 Å, where N had 1 Al at 1.88 Å and 4 Ca at 2.29 to 2.56 Å (of which 3 Ca are now 2.80 to 3.07 Å away and 1 Al is now 2.53 Å away), and lies 1.2 Å off the site, and one Ca atom has moved 1.1 Å away from the defect's site. At a charge of +3, with one unpaired electron and 33% of the atoms' spin on one Al and one N, it has 2 N at 1.89 to 1.92 Å and 1 Ca at 2.74 Å, where N had 1 Al at 1.88 Å and 4 Ca at 2.29 to 2.56 Å (of which 3 Ca are now 2.77 to 3.41 Å away and 1 Al is now 2.52 Å away), and lies 1.6 Å off the site, and one Ca atom has moved 1.3 Å away from the defect's site. At a charge of +4, it has 2 N at 1.84 to 1.87 Å, where N had 1 Al at 1.88 Å and 4 Ca at 2.29 to 2.56 Å (of which 4 Ca are now 2.76 to 3.51 Å away and 1 Al is now 2.57 Å away), and lies 1.7 Å off the site, and one Ca atom has moved 1.4 Å away from the defect's site.", "No charge more positive than +4 was calculated, though it may reach one, so a level may be missing. Only the nearest neighbours are listed, so longer bonds may be left out.", "HSE06 often makes so wide a gap too narrow, by a few tenths of an eV or, in the widest, by over 2 eV, so levels may lie further from one edge or both than is given, and one just inside the true gap may be missed."], "on_the_method": {"known_error": "This sort of defect wasn't checked systematically, but donors' levels deeper than 0.1 eV were 0.3 eV from measured ones on average, and anion vacancies' 0.5 eV."}}, "run_times": {"this_property": ["Our DFT code, r²SCAN single point (28 atoms, 24 k-points): 16 s on 4 vCPUs (AMD EPYC).", "Our DFT code, HSE06 single point with band energies (28 atoms, 18 k-points, bands at 6 k-points): 2.1 min on 16 vCPUs (AMD EPYC).", "Our DFT code, r²SCAN single point with band energies (28 atoms, 48 k-points, bands at 4 k-points): 11 s on 16 vCPUs (AMD EPYC).", "Our DFT code, r²SCAN DFPT Γ-point phonons, permittivity and Born charges with their ground state (28 atoms, 24 k-points, further k-points of its own for the field's response): 81 s on 16 vCPUs (AMD EPYC).", "pydefect, finite-size charge corrections, 34 runs: 2 to 4 s each on 4 vCPUs, summing to 76 s.", "Its runs, timed or not, include those on the perfect crystal, and the semilocal search for the defect's structures."]}}